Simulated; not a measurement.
{"formula": "Ca2Ni2Ir", "space_group": "C2/c", "property": "electric field gradients and quadrupole couplings", "method": {"name": "r²SCAN", "program": "our DFT code", "known_error": "These runs use's own PAW data, which differ from the ground state's."}, "notes": ["The gradients are for atoms at rest. Vzz is the tensor's principal value of largest size. A coupling is the size of eQVzz/h, for the isotope's tabulated quadrupole moment Q (Stone, IAEA, INDC(NDS)-0833, 2021).", "Spin–orbit coupling is left out, which can move the gradients at and beside Ir. In our tests it moved some heavy elements' by next to nothing, and Bi's in Bi₂Se₃ by over half."], "caution": "Some of these results are doubtful; see the notes after them.", "values": {"sites": {"Ca": {"Vzz_1e21_V_per_m2": -2.32, "asymmetry": 0.67, "isotope": "43Ca", "quadrupole_coupling_size_MHz": 2.29, "highest_NQR_line_MHz": 0.468}, "Ni": {"Vzz_1e21_V_per_m2": 3.35, "asymmetry": 0.17, "isotope": "61Ni", "quadrupole_coupling_size_MHz": 13.1, "highest_NQR_line_MHz": 6.59}, "Ir": {"Vzz_1e21_V_per_m2": -10.3, "asymmetry": 0.36, "Vzz_axis": "towards a neighbouring Ni", "isotope": "191Ir", "quadrupole_coupling_size_MHz": 202, "highest_NQR_line_MHz": 103}}}, "structure": {"cell": {"a": 8.856, "b": 5.405, "c": 8.044, "beta": 100.92}, "sites": [["Ca", "8f", 0.1525, 0.1138, 0.1563], ["Ni", "8f", 0.1161, 0.3828, 0.5016], ["Ir", "4e", 0, 0.6022, 0.25]], "relaxed_in": "r²SCAN", "starting_structure": "a calculated one from the Alexandria database"}, "ground_state": {"method": "r²SCAN", "program": "our DFT code", "energy_above_hull_meV_per_atom": 69, "magnetic_order": "none"}, "notes_on_the_results": {"notes": ["By Löwdin's projections in our DFT code, Ir's d orbitals hold 8.20 electrons, and dxy + dx²−y² − (dxz + dyz)/2 − dz² is +0.18, with z along the axis of Vzz. These counts move charge from anions to cations, so they compare only between sites with like neighbours, and to about 0.03 electron. A positive imbalance makes Vzz more positive, but uneven p orbitals, which aren't counted, often outweigh it.", "The gradient at Ir is less sure than the known error says.", "The gradient at Ni is less sure than the known error says. In our repeats of gradients over 0.3 × 10²¹ V/m² that passed our other checks, our DFT code's and VASP's sizes differed by over a quarter at 17 of 48 sites of Ni, against 4% of the sites of most other elements.", "At Ca and Ni, a coarser mesh of k-points may change the gradient by up to a quarter, or by 0.04 × 10²¹ V/m² where it is small."]}, "run_times": {"this_property": ["Our DFT code, r²SCAN single point with electric field gradients (10 atoms, 2,250 k-points): 51 s on 16 vCPUs (Intel Xeon).", "Our DFT code, r²SCAN single point with electric field gradients on a coarser k-mesh as a check (10 atoms, 1,008 k-points): 4.4 min on 4 vCPUs (Intel Xeon).", "Our DFT code, r²SCAN single point (10 atoms, 486 k-points): 18 s on 16 vCPUs (AMD EPYC).", "Together these used 36 vCPU-minutes."]}}